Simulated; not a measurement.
{"title": "First ligand exchange, on hydroxylated monoclinic HfO₂(-111), with 2.3 terminal OH and 2.3 bridging OH per nm²: GeI₄ binds at O–H and loses I as HI", "sort": "first ligand exchange", "process": "Steps of this sort occur in a precursor's half-cycle of atomic layer deposition. These molecules and this surface are one of many combinations that were calculated for comparison, and need not be a working process.", "equation": "O–H* + GeI₄ → O–GeI₃* + HI", "notation": "A star marks what is bound to the surface.", "surface": "hydroxylated monoclinic HfO₂(-111), with 2.3 terminal OH and 2.3 bridging OH per nm²", "molecules": ["GeI₄, germanium tetraiodide", "HI, hydrogen iodide"], "series": [{"series": "on several surfaces: GeI₄ binds at X–H and loses I as HI", "what_changes": "the surface", "here": "hydroxylated monoclinic HfO₂(-111), with 2.3 terminal OH and 2.3 bridging OH per nm²"}, {"series": "on hydroxylated monoclinic HfO₂(-111), with 2.3 terminal OH and 2.3 bridging OH per nm²: MI₄ binds at O–H and loses I as HI", "what_changes": "the central atom M", "here": "Ge"}, {"series": "on hydroxylated monoclinic HfO₂(-111), with 2.3 terminal OH and 2.3 bridging OH per nm²: GeL₄ binds at O–H and loses L as HL", "what_changes": "the ligand L", "here": "I"}], "method": {"slab": "The slab was cut from the bulk crystal, with 3 trilayers, of which the lowest is held. Water was split on it, at places that were sought with the learned potential PET-MAD and ranked in r²SCAN+rVV10. Its back has the same ending, which is held too. The cell has r²SCAN+rVV10's own lattice constants. A terminal OH can lean over to bridge two Hf at almost no change of energy, so an adsorbate can move it. On the like face of ZrO₂ every OH is bridging. For this record DFT relaxed all but the 45 held atoms of the slab's 126 (Hf₃₆H₁₂O₇₈), in a periodic cell of 11.87 by 12.09 Å at 114° (1.31 nm²) that is 27.5 Å high. Any DFT that went into making the slab beforehand, as for its lattice constants, was done in our DFT code, another plane-wave PAW code.", "dft": "Plane-wave PAW DFT in VASP 6.6.1, with a cutoff of 500 eV, the Γ point alone, Gaussian smearing of 0.01 eV and a dipole correction. Each gas is one molecule in a box, at the same cutoff. The PAW datasets are VASP's Ge_d, H_GW, Hf_sv_GW, I and O_GW_new, whose projectors are applied in real space on slabs. Structures were converged on r²SCAN+rVV10's own forces, to 0.03 eV/Å unless a doubt says otherwise, by our optimiser, in which a learned potential only chooses the next point. Each energy is then a single point from a fresh start, with its total moment held at a whole number. Where a closed shell on a slab had orbitals that polarise easily, or a narrow gap, a start with opposed moments was tried too, and a triplet if that won, if the gap was narrow or, in r²SCAN+rVV10, if one atom had filled and empty levels close together. A molecule with a small gap was tried at other total moments. Other methods began from r²SCAN+rVV10's moments, and on a slab kept an open shell's total. The lowest state is given, and that search can miss a lower one. The values in HSE06-D3(BJ), rev-vdW-DF2 and RPBE are such single points on r²SCAN+rVV10's structures, and not those methods' own minima or saddles. RPBE has no dispersion term, so can put a state that dispersion binds, as it does a large adsorbed molecule, far too high. Short launches in RPBE start each run, seed its spins, and print the charges of r²SCAN+rVV10's orbitals, which they then hold still. Their energies and forces, of which VASP can warn, aren't used.", "search": "Paths were searched with the potential PET-MAD (PET-MAD-S 1.6, learned from r²SCAN without spin), with D3(BJ) added. From 16 choices of reacting atoms it relaxed 219 poses with the bonds half made, tried to climb from 34 of them to saddles, and drove the bonds from 20 other starts, and found 11 paths, repeats included. The choices were of these sorts: at an OH bonded to one Hf, with that group's own hydrogen; at an OH bonded to two Hf, with that group's own hydrogen; at an OH bonded to two Hf, with the proton of a neighbour, an OH bonded to one Hf; at an OH bonded to one Hf, with the proton of a neighbour, an OH bonded to two Hf; at an O atom bonded to three Hf, with the proton of a neighbour, an OH bonded to two Hf; at an O atom bonded to three Hf, with the proton of a neighbour, an OH bonded to one Hf. A second learned potential made 145 further searches for saddles and relaxed 200 poses of the adsorbed gas. The path that is given began as the second potential's proposal. 6 of the lowest paths were then tried in DFT. Each saddle has a negative curvature in DFT, and was followed down on both sides. A lower path, or another reaction altogether, may exist. Any barrier between the gas and the path's start wasn't searched for in DFT.", "zero_point_terms": "They are harmonic, from the vibrations of 8 atoms at and around the reacting bonds, with all the others held. Each is for r²SCAN+rVV10's own states, and needn't suit a method whose value is between others. DFT's are from central differences of 0.03 Å, which soften the turning of an X–H, so that a free H₂'s or HF's reads up to about 200i cm⁻¹. "}, "known_errors": ["This sort of step missed our check against measurements. Against 4 measured apparent activation energies, of silanes with silica's OH and of water with Al–CH₃, with zero-point terms added, r²SCAN+rVV10 was off by 0.27 eV on average (31% of their mean size), and too low in 2. On the same structures the error was 0.26 eV (30%) in HSE06-D3(BJ), 0.28 eV (33%) in rev-vdW-DF2, 0.48 eV (56%) in RPBE. Of 5 differences over 0.3 eV between those cases, r²SCAN+rVV10 had the right sign in 3, and was off by 0.45 eV (55%) on average. One reference was measured in supercritical CO₂, and one is our slope through two measured rates. No barrier of a metal precursor, or on a nitride, was checked. As a rough test of energies, one molecule's ligand exchanges in r²SCAN+rVV10 released this share of a whole cycle's measured heat, which includes the film's condensation: 72% for Al₂O₃. These checks, and any counts of repeated searches, are from calculations in our DFT code, another code. On our DFT code's structures for 81 cases, VASP's barriers and energies differed from that code's by a mean 0.016 eV in r²SCAN+rVV10 (1.4% of their mean size), by 0.009 eV or less in HSE06-D3(BJ) and RPBE (under 1%), and by 0.031 eV in rev-vdW-DF2 (3%). In the 38 quickest of 64 cases that were repeated whole, r²SCAN+rVV10's values differed by a median 0.013 eV (1%). But three of those searches ended with another path or site, and had values up to fourfold, or 1.5 eV, apart.", "In 97 random steps of this kind, searched with one potential, a second search with twice the tries found a path more than 0.1 eV lower, or one with no barrier, in 16, where barriers averaged 0.9 eV. Three slower ones hadn't ended, and neither search can find a mechanism that wasn't among its routes.", "In our DFT code, a finer k-mesh moved barriers and reaction energies by under 0.01 eV on average (under 1%), and by 0.17 eV at most.", "Energies are electronic ones, extrapolated to no smearing, with no zero-point, thermal or entropy terms and no spin–orbit coupling. They hold for this slab and coverage, and the slab's size wasn't varied for this case."], "doubts": ["Some of these results are doubtful; see the notes after them."], "reacting_bonds": {"site_and_mechanism": "at an OH bonded to one Hf, with that group's own hydrogen", "bonds_to_form": ["H124–I128", "Ge127–O121"], "bonds_to_break": ["O121–H124", "Ge127–I128"]}, "outcome": "Two saddles were found on the path. The path's largest rise is from intermediate 1 to the products apart.", "values": [{"quantity": "barrier", "definition": "The energy of saddle 2 less that of intermediate 1. It's the path's largest rise from a minimum to a later saddle. In rev-vdW-DF2 and RPBE, another of the path's saddles or minima gives a larger value, which is the one given.", "eV": {"r²SCAN+rVV10": 0.37, "HSE06-D3(BJ)": 0.44, "rev-vdW-DF2": 0.39, "RPBE": 0.64}, "agreement": "The slab's 3 methods with dispersion span 0.07 eV, or 19% of r²SCAN+rVV10's value.", "zero_point_term_to_add_eV": {"r²SCAN+rVV10": -0.13}}, {"quantity": "saddle's energy from the gas", "definition": "The energy of saddle 1 less that of the reactants apart. It's negative where the saddle lies below the gas's level. In RPBE, another of the path's saddles or minima gives a larger value, which is the one given.", "eV": {"r²SCAN+rVV10": -0.71, "HSE06-D3(BJ)": -1.12, "rev-vdW-DF2": -0.52, "RPBE": 1.09}, "agreement": "The slab's 3 methods with dispersion agree on the sign, and span 0.60 eV, or 85% of r²SCAN+rVV10's value. RPBE, without dispersion, has the opposite sign to r²SCAN+rVV10.", "zero_point_term_to_add_eV": {"r²SCAN+rVV10": 0.02}}, {"quantity": "reverse barrier, out of an earlier well", "definition": "The energy of saddle 1 less that of intermediate 1. It's the largest such rise on the way back from the path's end. Intermediate 1 comes before the step's own change is complete, and from the path's end back to it the largest rise is only 0.17 eV in r²SCAN+rVV10.", "eV": {"r²SCAN+rVV10": 0.48, "HSE06-D3(BJ)": 0.54, "rev-vdW-DF2": 0.39, "RPBE": 0.35}, "agreement": "The slab's 3 methods with dispersion span 0.15 eV, or 31% of r²SCAN+rVV10's value.", "zero_point_term_to_add_eV": {"r²SCAN+rVV10": 0.02}}, {"quantity": "largest rise", "definition": "Each method's own largest rise from one state to a later one, between the reactants and the products, among the states that it calculated. In r²SCAN+rVV10 it's from intermediate 1 to the products apart.", "eV": {"r²SCAN+rVV10": 0.84, "HSE06-D3(BJ)": 1.03, "rev-vdW-DF2": 0.72, "RPBE": 1.09}, "agreement": "The slab's 3 methods with dispersion span 0.31 eV, or 37% of r²SCAN+rVV10's value.", "zero_point_term_to_add_eV": {"r²SCAN+rVV10": -0.14}}, {"quantity": "adsorption energy", "definition": "The energy of the adsorbed complex less that of the reactants apart. It's negative where the gas binds, before it reacts. Only places near the reacting sites were searched.", "eV": {"r²SCAN+rVV10": -1.03, "HSE06-D3(BJ)": -1.43, "rev-vdW-DF2": -0.92, "RPBE": 0.44}, "agreement": "The slab's 3 methods with dispersion agree on the sign, and span 0.51 eV, or 50% of r²SCAN+rVV10's value. RPBE, without dispersion, has the opposite sign to r²SCAN+rVV10.", "zero_point_term_to_add_eV": {"r²SCAN+rVV10": 0.01}}, {"quantity": "reaction energy", "definition": "The energy of the products apart less that of the reactants apart. It's negative where the step releases energy. The surface after was relaxed from this path's end, and may not be in its lowest form.", "eV": {"r²SCAN+rVV10": -0.35, "HSE06-D3(BJ)": -0.63, "rev-vdW-DF2": -0.19, "RPBE": 0.73}, "agreement": "The slab's 3 methods with dispersion agree on the sign, and span 0.44 eV, or 126% of r²SCAN+rVV10's value. RPBE, without dispersion, has the opposite sign to r²SCAN+rVV10.", "zero_point_term_to_add_eV": {"r²SCAN+rVV10": -0.14}}, {"quantity": "reaction energy to the lowest product found", "definition": "The same equation's energy, to the lowest product of a separate search over sites and conformers, which a learned potential proposed and DFT relaxed. No path to that product was calculated. This case's series take this value. Its route or site, before it relaxed: with the Ge set on two O of the face's, in a search over the places beside its anchor. In it O121 is bonded to Ge127 and Hf97; Ge127 is bonded to O121, I128, I131 and I130.", "eV": {"r²SCAN+rVV10": -0.6, "HSE06-D3(BJ)": -0.87, "rev-vdW-DF2": -0.44, "RPBE": 0.64}, "agreement": "The slab's 3 methods with dispersion agree on the sign, and span 0.43 eV, or 72% of r²SCAN+rVV10's value. RPBE, without dispersion, has the opposite sign to r²SCAN+rVV10."}, {"quantity": "reaction energy before anything leaves", "definition": "The energy of the path's end less that of the reactants apart.", "eV": {"r²SCAN+rVV10": -0.99, "HSE06-D3(BJ)": -1.4, "rev-vdW-DF2": -0.78, "RPBE": 0.85}, "agreement": "The slab's 3 methods with dispersion agree on the sign, and span 0.62 eV, or 63% of r²SCAN+rVV10's value. RPBE, without dispersion, has the opposite sign to r²SCAN+rVV10.", "zero_point_term_to_add_eV": {"r²SCAN+rVV10": -0.1}}, {"quantity": "desorption energy of what leaves", "definition": "The energy of the products apart less that of the path's end. It includes the surface's relaxation afterwards, and no barrier to it was searched for.", "eV": {"r²SCAN+rVV10": 0.64, "HSE06-D3(BJ)": 0.78, "rev-vdW-DF2": 0.59, "RPBE": -0.12}, "agreement": "The slab's 3 methods with dispersion agree on the sign, and span 0.19 eV, or 30% of r²SCAN+rVV10's value. RPBE, without dispersion, has the opposite sign to r²SCAN+rVV10.", "zero_point_term_to_add_eV": {"r²SCAN+rVV10": -0.05}}], "rate_constants": {"about": "log₁₀ of rates in s⁻¹ over one saddle at one site, by harmonic transition-state theory. Each takes its method's energies, and r²SCAN+rVV10's quantum vibrations of the atoms that the zero-point terms cover, with those under 50 cm⁻¹ raised to that. The spread is that of the methods with dispersion. It isn't the whole error, since tunnelling, other paths, anharmonic motion and the other atoms' entropy are left out. None is given where a barrier is too low for the theory, or from a molecule that the method binds by under 3kT. They haven't been checked against measurements, and aren't rates of growth or etching.", "tables": [{"of": "From the gas over saddle 1. It's for a free site and an ideal gas at 1 Torr, and holds while adsorbed molecules mostly desorb again. None is given where they would mostly fill the site. In RPBE another saddle or minimum gives a larger rise, so there the step is probably slower. The products lie above this saddle, so the whole step can be far slower.", "rates": [{"celsius": 200, "log10_per_second": {"r²SCAN+rVV10": null, "HSE06-D3(BJ)": null, "rev-vdW-DF2": 3.9, "RPBE": -12.7}}, {"celsius": 300, "log10_per_second": {"r²SCAN+rVV10": null, "HSE06-D3(BJ)": null, "rev-vdW-DF2": 3.1, "RPBE": -10.7}}, {"celsius": 400, "log10_per_second": {"r²SCAN+rVV10": 4.0, "HSE06-D3(BJ)": null, "rev-vdW-DF2": 2.5, "RPBE": -9.2}}]}, {"of": "From intermediate 1 over saddle 2. In rev-vdW-DF2 and RPBE another saddle or minimum gives a larger rise, so there the step is probably slower. The products lie above this saddle, so the whole step can be far slower.", "rates": [{"celsius": 100, "log10_per_second": {"r²SCAN+rVV10": 9.2, "HSE06-D3(BJ)": 8.2, "rev-vdW-DF2": 10.2, "RPBE": null}, "spread_in_decades": 2.0}, {"celsius": 200, "log10_per_second": {"r²SCAN+rVV10": 10.0, "HSE06-D3(BJ)": 9.2, "rev-vdW-DF2": 10.7, "RPBE": null}, "spread_in_decades": 1.5}, {"celsius": 300, "log10_per_second": {"r²SCAN+rVV10": 10.4, "HSE06-D3(BJ)": 9.8, "rev-vdW-DF2": 11.1, "RPBE": null}, "spread_in_decades": 1.3}, {"celsius": 400, "log10_per_second": {"r²SCAN+rVV10": 10.8, "HSE06-D3(BJ)": 10.3, "rev-vdW-DF2": 11.3, "RPBE": null}, "spread_in_decades": 1.0}]}, {"of": "Backwards from intermediate 1 over saddle 1.", "rates": [{"celsius": 100, "log10_per_second": {"r²SCAN+rVV10": 5.4, "HSE06-D3(BJ)": 4.6, "rev-vdW-DF2": 6.6, "RPBE": null}, "spread_in_decades": 2.0}, {"celsius": 200, "log10_per_second": {"r²SCAN+rVV10": 6.9, "HSE06-D3(BJ)": 6.2, "rev-vdW-DF2": 7.8, "RPBE": null}, "spread_in_decades": 1.6}, {"celsius": 300, "log10_per_second": {"r²SCAN+rVV10": 7.8, "HSE06-D3(BJ)": 7.2, "rev-vdW-DF2": 8.6, "RPBE": null}, "spread_in_decades": 1.4}, {"celsius": 400, "log10_per_second": {"r²SCAN+rVV10": 8.5, "HSE06-D3(BJ)": 8.0, "rev-vdW-DF2": 9.1, "RPBE": null}, "spread_in_decades": 1.1}]}]}, "notes": ["The first search's path had its top at -0.71 eV from the reactants apart in r²SCAN+rVV10, and a saddle at which none of the step's bonds was clearly changing. So the search was repeated from another seed. That gave a path whose saddles and end reach -0.71 eV, and whose last energy, with any further reactions, is -0.35 eV. It was less sound or not clearly better, so this record gives the first. The first's last energy is -0.35 eV.", "HSE06-D3(BJ)'s exact exchange is on VASP's coarser grid (PRECFOCK = Fast). "], "states": {"about": "All of these are r²SCAN+rVV10's, unless a key names another method. An atom's number is its place in the cell, and a bonded neighbour is any atom within about 1.3 times the sum of the covalent radii, which at a saddle can be a mere contact. Energies count from the surface before the step, with any arriving gas far away. An imaginary wavenumber is from DFT's curvature along a direction that the optimiser's model gave, so its size is roughly a lower limit. Stiff vibrations are the harmonic ones above 1300 cm⁻¹, of the atoms around the reacting bonds alone. A slab's gap and edges are those of the whole thin slab at its k-points, surface states and underside included, so they aren't the material's own. Where a molecule has no bound empty level, its LUMO is a state of its box. The dipole is the whole cell's, and is positive where its positive end is on top. Bader's charges are from VASP's smooth valence density, in basins that critic2 found, and in tests lay up to 0.23 e from those of our DFT code (about 6% of Si's, and 10% of H's). ", "in_order": [{"state": "the surface before the step", "is": "a minimum", "lengths_Å": {"O121–H124": 0.96}, "stiff_vibrations_per_cm": [3812], "bonded_neighbours_Å": {"O121": "H124 0.96, Hf97 2.04", "H124": "O121 0.96"}, "bader_charges_e": {"O121": -1.29, "H124": 0.61}, "gap_eV": {"r²SCAN+rVV10": 4.84, "HSE06-D3(BJ)": 5.93}, "band_edges_from_the_vacuum_eV": {"r²SCAN+rVV10": {"highest_filled": -7.02, "lowest_empty": -2.18}, "HSE06-D3(BJ)": {"highest_filled": -7.75, "lowest_empty": -1.82}}, "dipole_e_Å": 0.01}, {"state": "the arriving gas", "is": "a molecule of GeI₄", "lengths_Å": {"Ge127–I128": 2.51}, "bonded_neighbours_Å": {"Ge127": "I130 2.51, I131 2.51, I129 2.51, I128 2.51", "I128": "Ge127 2.51"}, "bader_charges_e": {"Ge127": 0.95, "I128": -0.24}, "homo_lumo_gap_eV": {"r²SCAN+rVV10": 2.72, "HSE06-D3(BJ)": 3.45}}, {"state": "the adsorbed complex", "is": "a minimum off the path, the lowest that was found with the gas whole, which may lie at another site", "energy_eV": -1.03, "lengths_Å": {"Ge127–I128": 2.53, "I131–Hf108": 3.28, "I128–Hf102": 3.36}, "stiff_vibrations_per_cm": [3806], "bonded_neighbours_Å": {"Hf102": "O81 1.99, O104 2.10, O96 2.13, O114 2.14, O110 2.14, O90 2.24, I128 3.36", "Hf108": "O82 2.01, O95 2.05, O87 2.13, O115 2.14, O110 2.15, O113 2.25, I131 3.28", "Ge127": "I129 2.50, I130 2.51, I128 2.53, I131 2.55", "I128": "Ge127 2.53, Hf102 3.36", "I131": "Ge127 2.55, Hf108 3.28"}, "bader_charges_e": {"Hf102": 2.62, "Hf108": 2.64, "Ge127": 0.94, "I128": -0.2, "I131": -0.21, "sum over the atoms from the gas": 0.11}, "gap_eV": {"r²SCAN+rVV10": 2.26, "HSE06-D3(BJ)": 3.24}, "dipole_e_Å": 0.27, "other_bonds_since_the_reactants": "Hf102–I128 and Hf108–I131 formed"}, {"state": "the path's start", "is": "a minimum", "energy_eV": -0.91, "lengths_Å": {"H124–I128": 3.23, "Ge127–O121": 1.93, "O121–H124": 0.99, "Ge127–I128": 2.58}, "other_bonds_since_the_reactants": "Hf101–I131 and Hf107–I129 formed"}, {"state": "saddle 1", "is": "a saddle", "energy_eV": -0.71, "lengths_Å": {"H124–I128": 2.6, "Ge127–O121": 1.91, "O121–H124": 0.99, "Ge127–I128": 2.7}, "angles_deg": {"O121–H124–I128": 111, "Ge127–I128–H124": 51, "H124–O121–Ge127": 98, "I128–Ge127–O121": 82}, "stiff_vibrations_per_cm": [3266], "bonded_neighbours_Å": {"O121": "H124 0.99, Ge127 1.91, Hf97 2.24", "H124": "O121 0.99", "Ge127": "O121 1.91, I129 2.57, I130 2.59, I128 2.70, I131 2.74", "I128": "Ge127 2.70"}, "bader_charges_e": {"O121": -1.32, "H124": 0.65, "Ge127": 1.25, "I128": -0.37}, "gap_eV": {"r²SCAN+rVV10": 1.76, "HSE06-D3(BJ)": 2.47}, "dipole_e_Å": -0.38, "other_bonds_since_the_reactants": "Hf101–I131 and Hf107–I129 formed"}, {"state": "intermediate 1", "is": "a minimum", "energy_eV": -1.19, "lengths_Å": {"H124–I128": 2.32, "Ge127–O121": 1.81, "O121–H124": 1.02, "Ge127–I128": 4.07}, "stiff_vibrations_per_cm": [2711], "bonded_neighbours_Å": {"O121": "H124 1.02, Ge127 1.81, Hf97 2.36", "H124": "O121 1.02", "Ge127": "O121 1.81, I130 2.49, I129 2.49, I131 2.52", "I128": "Hf100 3.00"}, "bader_charges_e": {"O121": -1.29, "H124": 0.61, "Ge127": 1.31, "I128": -0.63}, "gap_eV": {"r²SCAN+rVV10": 1.32, "HSE06-D3(BJ)": 2.04}, "dipole_e_Å": 0.05, "other_bonds_since_the_reactants": "Hf100–I128 and Hf101–I131 formed"}, {"state": "saddle 2", "is": "a saddle", "energy_eV": -0.82, "lengths_Å": {"H124–I128": 1.73, "Ge127–O121": 1.74, "O121–H124": 1.58, "Ge127–I128": 3.99}, "angles_deg": {"O121–H124–I128": 179, "Ge127–I128–H124": 25, "H124–O121–Ge127": 99, "I128–Ge127–O121": 55}, "bonded_neighbours_Å": {"O121": "Ge127 1.74, Hf97 2.22", "H124": "I128 1.73", "Ge127": "O121 1.74, I130 2.51, I129 2.51, I131 2.54", "I128": "H124 1.73, Hf100 3.13"}, "bader_charges_e": {"O121": -1.23, "H124": 0.18, "Ge127": 1.36, "I128": -0.19}, "gap_eV": {"r²SCAN+rVV10": 2.48, "HSE06-D3(BJ)": 3.27}, "dipole_e_Å": 0.05, "other_bonds_since_the_reactants": "Hf100–I128 and Hf101–I131 formed"}, {"state": "the path's end", "is": "a minimum", "energy_eV": -0.99, "lengths_Å": {"H124–I128": 1.63, "Ge127–O121": 1.71, "O121–H124": 3.24, "Ge127–I128": 4.65}, "stiff_vibrations_per_cm": [2196], "bonded_neighbours_Å": {"O121": "Ge127 1.71, Hf97 2.10", "H124": "I128 1.63", "Ge127": "O121 1.71, I130 2.52, I129 2.53, I131 2.54", "I128": "H124 1.63, Hf100 3.30"}, "bader_charges_e": {"O121": -1.25, "H124": -0.07, "Ge127": 1.39, "I128": 0.09}, "gap_eV": {"r²SCAN+rVV10": 2.82, "HSE06-D3(BJ)": 3.63}, "dipole_e_Å": 0.11, "other_bonds_since_the_reactants": "Hf100–I128 and Hf101–I131 formed"}, {"state": "the surface after the step", "is": "a minimum", "lengths_Å": {"Ge127–O121": 1.71}, "bonded_neighbours_Å": {"O121": "Ge127 1.71, Hf97 2.09", "Ge127": "O121 1.71, I130 2.50, I129 2.54, I131 2.55"}, "bader_charges_e": {"O121": -1.25, "Ge127": 1.39}, "gap_eV": {"r²SCAN+rVV10": 2.94, "HSE06-D3(BJ)": 3.74}, "band_edges_from_the_vacuum_eV": {"r²SCAN+rVV10": {"highest_filled": -6.9, "lowest_empty": -3.96}, "HSE06-D3(BJ)": {"highest_filled": -7.4, "lowest_empty": -3.66}}, "dipole_e_Å": 0.04, "other_bonds_since_the_reactants": "Hf101–I131 and Hf107–I129 formed"}, {"state": "the leaving gas", "is": "a molecule of HI", "lengths_Å": {"H124–I128": 1.61}, "stiff_vibrations_per_cm": [2341], "bonded_neighbours_Å": {"H124": "I128 1.61", "I128": "H124 1.61"}, "bader_charges_e": {"H124": -0.04, "I128": 0.04}, "homo_lumo_gap_eV": {"r²SCAN+rVV10": 5.61, "HSE06-D3(BJ)": 6.2}}]}, "structures": {"about": "Positions in Å of the reacting groups and the atoms that hold them, with the vacuum along +z. The slab is periodic in its plane, so two bonded atoms may be printed a cell apart. The minima and saddles are r²SCAN+rVV10's.", "the path's start": "Hf97 8.24 9.32 14.68; Hf100 10.76 6.87 14.79; Hf101 5.14 10.57 14.88; Hf107 11.27 10.85 15.13; O121 8.31 9.20 16.86; H124 9.26 8.93 16.81; Ge127 8.09 9.75 18.70; I128 8.19 7.26 19.36; I129 10.47 10.92 18.34; I130 7.89 10.74 21.13; I131 5.69 10.57 18.04", "saddle 1": "Hf97 8.24 9.33 14.65; Hf100 10.76 6.87 14.82; Hf101 5.15 10.56 14.90; Hf107 11.26 10.85 15.10; O121 8.22 8.68 16.80; H124 9.18 8.44 16.68; Ge127 8.31 9.23 18.63; I128 10.08 7.20 18.78; I129 9.89 11.22 18.30; I130 7.68 9.07 21.13; I131 5.83 10.26 18.08", "saddle 2": "Hf97 8.27 9.31 14.75; Hf100 10.75 6.88 14.87; Hf101 5.15 10.57 14.87; Hf107 11.27 10.85 15.04; O121 8.17 8.72 16.89; H124 9.44 7.95 17.42; Ge127 7.75 9.61 18.33; I128 10.84 7.10 17.99; I129 9.54 11.35 18.63; I130 7.58 8.09 20.31; I131 5.46 10.69 18.12", "the path's end": "Hf97 8.26 9.29 14.74; Hf100 10.74 6.89 14.87; Hf101 5.15 10.57 14.85; Hf107 11.26 10.84 15.06; O121 8.02 8.71 16.75; H124 10.22 7.37 18.70; Ge127 7.90 9.53 18.24; I128 11.52 6.62 18.07; I129 9.94 11.02 18.50; I130 7.76 7.89 20.13; I131 5.75 10.89 18.24"}, "notes_on_the_results": {"doubts": ["At saddle 1 none of the step's own bonds is clearly forming or breaking: each is either well beyond a bond's length or little changed by the unstable mode, in which I128 moves most. So it's either a very loose saddle or that of another motion on the way, such as a group's turning. Values that rest on it are this path's, and a better path may lie lower.", "The barrier counts from a well 0.16 eV below the whole adsorbed gas, in which a ligand has passed to the surface (Hf100–I128 formed). It isn't that of a direct exchange."]}, "run_times": ["search for the step's paths with the learned potential PET-MAD and D3(BJ), 2 runs (131 atoms): 10,320 to 10,502 s each on 16 vCPUs (AMD EPYC, Intel Xeon).", "first guesses at the step's saddles with the learned potential PET-MAD and D3(BJ), 2 runs (131 atoms): 645 to 773 s each on 16 vCPUs (AMD EPYC).", "searches for saddles and their ends with a learned potential, and not DFT, 6 runs (131 atoms): 12 to 503 s each on one shared H100.", "turning groups about their bonds, with no energies, 2 runs: 2 s each on 4 vCPUs (Intel Xeon).", "relaxations with a learned potential, and not DFT, 3 runs (129 to 131 atoms): 18 to 39 s each on one shared H100.", "checks of the proposed structures with the learned potential PET-MAD and D3(BJ), 3 runs (131 atoms): 42 to 432 s each on 8 vCPUs (AMD EPYC).", "r²SCAN+rVV10 relaxation in VASP, with the learned potential PET-MAD choosing the steps, 15 runs (126 to 131 atoms): 543 to 1,683 s each on 32 vCPUs (AMD EPYC, Intel Xeon).", "r²SCAN+rVV10 single point in VASP, after a rough start in RPBE, 25 runs (126 to 131 atoms): 345 to 2,290 s each on 32 vCPUs (AMD EPYC, Intel Xeon).", "r²SCAN+rVV10 relaxation of a molecule in VASP, with the learned potential PET-MAD choosing the steps, 3 runs (2 to 5 atoms): 57 to 204 s each on 8 vCPUs (AMD EPYC).", "r²SCAN+rVV10 single point of a molecule in VASP, after a rough start in RPBE, 3 runs (2 to 5 atoms): 99 to 1,415 s each on 8 vCPUs (AMD EPYC).", "r²SCAN+rVV10 search for saddles and their ends in VASP, with the learned potential PET-MAD choosing the steps, 8 runs (131 atoms): 5,225 to 17,827 s each on 32 vCPUs (AMD EPYC, Intel Xeon).", "search for the lowest product with the learned potential PET-MAD and D3(BJ) (131 atoms): 506 s on 16 vCPUs (AMD EPYC).", "relaxations with the learned potential PET-MAD and D3(BJ) (129 atoms): 145 s on 16 vCPUs (AMD EPYC).", "rev-vdW-DF2 single point in VASP, after a rough start in RPBE, 13 runs (126 to 131 atoms): 403 to 835 s each on 16 vCPUs (AMD EPYC, Intel Xeon).", "RPBE single point in VASP, after a rough start in RPBE, 13 runs (126 to 131 atoms): 290 to 862 s each on 16 vCPUs (AMD EPYC, Intel Xeon).", "HSE06-D3(BJ) single point in VASP, after a rough start in RPBE, 13 runs (126 to 131 atoms): 1,689 to 15,363 s each on 32 vCPUs (AMD EPYC, Intel Xeon).", "rev-vdW-DF2 single point of a molecule in VASP, after a rough start in RPBE, 3 runs (2 to 5 atoms): 33 to 2,691 s each on 8 vCPUs (AMD EPYC).", "RPBE single point of a molecule in VASP, after a rough start in RPBE, 3 runs (2 to 5 atoms): 15 to 477 s each on 8 vCPUs (AMD EPYC).", "HSE06-D3(BJ) single point of a molecule in VASP, after a rough start in RPBE, 3 runs (2 to 5 atoms): 19 to 692 s each on 8 vCPUs (AMD EPYC).", "r²SCAN+rVV10 force constants by finite differences in VASP, 12 runs (126 to 131 atoms): 3,703 to 9,786 s each on 32 vCPUs (AMD EPYC, Intel Xeon).", "r²SCAN+rVV10 force constants by finite differences in VASP, 3 runs (2 to 5 atoms): 264 to 1,607 s each on 8 vCPUs (AMD EPYC)."]}